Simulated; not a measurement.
{"formula": "Mn2Ni3Ge", "space_group": "R-3m", "property": "electric field gradients and quadrupole couplings", "method": {"name": "r²SCAN", "program": "our DFT code", "known_error": "In our tests on 74 crystals, none a known magnet or with a U, 83 quadrupole couplings lay typically 10% from the measured ones, but small ones can be far off, and in four salts with nearly degenerate d orbitals Fe's Mössbauer splittings were mostly 1.6 to 3 times too large."}, "notes": ["The gradients are for atoms at rest. Vzz is the tensor's principal value of largest size. A coupling is the size of eQVzz/h, for the isotope's tabulated quadrupole moment Q (Stone, IAEA, INDC(NDS)-0833, 2021).", "The gradient at Ni is less sure than the known error says. In our repeats of gradients over 0.3 × 10²¹ V/m² that passed our other checks, our DFT code's and VASP's sizes differed by over a quarter at 17 of 48 sites of Ni and 12 of 44 of Ir, against 4% of all others.", "The gradients are those of the magnetic state, whose order, uneven filling of the orbitals or slight distortion can give a site a gradient or an asymmetry that the structure's symmetry forbids. Where it makes a site's atoms differ, the largest is given. An NQR line leaves out the hyperfine field of that order, which would split it.", "The remaining notes are on the crystal's structure and ground state.", "r²SCAN can give a metal moments that are too large, or that the real one lacks, and can choose the wrong order.", "r²SCAN's large moments on Mn made several metals' volumes over 5% too large in our tests."], "caution": "Some of these results are doubtful; see the notes after them.", "structure": {"cell": {"a": 4.825, "c": 11.181}, "sites": [["Mn", "6c", 0, 0, 0.3776], ["Ni", "9d", 0.5, 0, 0.5], ["Ge", "3a", 0, 0, 0]], "relaxed_in": "r²SCAN", "starting_structure": "a calculated one from the Alexandria database"}, "values": {"sites": {"Mn": {"Vzz_1e21_V_per_m2": -2.01, "asymmetry": 0.0, "Vzz_axis": "along c (towards a neighbouring Mn)", "isotope": "55Mn", "quadrupole_coupling_size_MHz": 16.1, "highest_NQR_line_MHz": 4.82}, "Ni": {"Vzz_1e21_V_per_m2": -3.63, "asymmetry": 0.56, "isotope": "61Ni", "quadrupole_coupling_size_MHz": 14.2, "highest_NQR_line_MHz": 7.47}, "Ge": {"Vzz_1e21_V_per_m2": -11.2, "asymmetry": 0.0, "isotope": "73Ge", "quadrupole_coupling_size_MHz": 53.0, "highest_NQR_line_MHz": 8.84}}}, "ground_state": {"method": "r²SCAN", "program": "our DFT code", "energy_above_hull_meV_per_atom": 9, "magnetic_order": "antiferromagnetic"}, "notes_on_the_results": {"notes": ["By Löwdin's projections, Mn's d orbitals hold 5.51 electrons, and dxy + dx²−y² − (dxz + dyz)/2 − dz² is −0.02, with z along the axis of Vzz. These counts move charge from anions to cations, so they compare only between sites with like neighbours, and to about 0.03 electron. A positive imbalance makes Vzz more positive, but uneven p orbitals, which aren't counted, often outweigh it.", "At Ni and Ge, a coarser mesh of k-points may change the gradient by up to a quarter, or by 0.04 × 10²¹ V/m² where it is small.", "The remaining notes are on the crystal's structure and ground state.", "The crystal lies 9 meV per atom above another structure of this formula, one from our own calculations in space group P6_3/mmc."]}, "run_times": {"this_property": ["Our DFT code, r²SCAN single point with electric field gradients, 2 runs (6 atoms, spin-polarised): 52 s (2,646 k-points) and 74 s (18×18×18 k-mesh) on 16 vCPUs (AMD EPYC).", "Our DFT code, r²SCAN single point (6 atoms, 11×11×11 k-mesh, spin-polarised): 98 s on 4 vCPUs (AMD EPYC).", "Together these used 40 vCPU-minutes."]}}